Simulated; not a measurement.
{"formula": "Sc4TiGa5", "space_group": "P4/mmm", "property": "Bader charges", "method": {"name": "r²SCAN, with Bader's analysis of the density", "program": "our DFT code", "known_error": "In our tests on over 100 crystals, our DFT code's and VASP's mean charges of an element differed by 0.01 e in the median, and by about 0.3 e at most, in perchlorates, where our DFT code's match a calculation with all the electrons."}, "notes": ["Sites are numbered by element in the order of the structure's list, and are given only where an element's atoms differ by 0.05 e or more.", "A Bader charge is not an oxidation state: in a salt it's usually smaller, and in an alloy it also counts how the atoms share the space.", "Our own script averages the atoms' charges, and gives any maximum of the density on a bond between two like atoms of a non-metal or metalloid to those atoms.", "Electrons between the atoms, as in an electride, count as an atom's unless the density has a maximum there.", "The remaining notes are on the crystal's structure and ground state.", "r²SCAN can give a metal moments that are too large, or that the real one lacks, and can choose the wrong order."], "caution": "The crystal's structure or ground state is in some doubt; see the notes after the results.", "structure": {"cell": {"a": 3.36, "c": 16.018}, "sites": [["Sc", "2g", 0, 0, 0.1901], ["Sc", "2g", 0, 0, 0.3965], ["Ti", "1a", 0, 0, 0], ["Ga", "1d", 0.5, 0.5, 0.5], ["Ga", "2h", 0.5, 0.5, 0.0864], ["Ga", "2h", 0.5, 0.5, 0.2933]], "relaxed_in": "r²SCAN", "starting_structure": "a calculated one from the Alexandria database"}, "values": {"mean_charges_e": {"Sc": 1.37, "Ti": 0.99, "Ga": -1.29}, "charges_of_unlike_sites_e": {"Ga1": -1.36, "Ga2": -1.17, "Ga3": -1.38}, "mean_basin_volumes_Å3": {"Sc": 12.2, "Ti": 12.4, "Ga": 23.9}}, "ground_state": {"method": "r²SCAN", "program": "our DFT code", "energy_above_hull_meV_per_atom": 67, "magnetic_order": "antiferromagnetic", "kind_of_order_is_decided_in_this_method": false}, "notes_on_the_results": {"notes": ["The remaining notes are on the crystal's structure and ground state.", "The magnetic order is undecided, since the lowest states are too close to rank with confidence."]}, "run_times": {"this_property": ["Our DFT code, r²SCAN single point with Bader charges (20 atoms, 484 k-points, spin-polarised): 76 s on 16 vCPUs (AMD EPYC)."]}}